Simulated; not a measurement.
{"material": "Hf0.5Zr0.5O2 with Ge on 9.38% of the cation sites, stress-free", "series": ["Hf0.5Zr0.5O2 with 3 X on cation sites, in a cell of 32 formula units, stress-free: the element X changes", "Hf0.5Zr0.5O2 with n Ge on cation sites, in a cell of 32 formula units, stress-free: the number n changes", "Fluorite oxides with 3 Ge on cation sites, in a cell of 32 formula units, stress-free: the host changes"], "method": "Plane-wave PAW DFT in our DFT code, with static nuclei, in a neutral periodic cell of 32 formula units, Zr15Hf14Ge3O64. Structures were searched with the learned potential PET-MAD, which also proposed the steps, and relaxed on r²SCAN+rVV10's forces at the k-point (¼, ¼, ¼). Values in r²SCAN, PBEsol and LDA are each relaxed again in that functional, on its own lattice, and HSE06's are single points on the r²SCAN+rVV10 structures. Energies, gaps and charges are taken on four k-points that include Γ, after a search for lower electronic states, which also tries spin in the main method, and in the others if the gap is narrow. A gap is between the last filled and the first empty level there, a defect's included. The smooth cutoff is centred at 570 eV, or 510 eV in HSE06. The cell's edges are free and its angles held. The polar phase's long axis is a, its polar and spacer layers alternate along b, and its polar axis is c. Space groups are those of the pure oxides. The starting state was tested for a plateau by relaxing its atoms further, towards 0.001 eV/Å, and then its cell if they moved, and any fall of over 0.5 meV per formula unit was kept. The reversed states and any minimum on a route weren't tested so. The cations are in one fixed quasi-random arrangement. Coordinations are Hoppe's effective ones, with their weighted bond lengths. The dopants' and vacancies' sites aren't searched again in the reversed state, so it can differ in energy. Uniform reversal is a climbing elastic band on which the rows of anions along c are held in step, as is the ions' net shift along a and b. The atoms are otherwise free. A barrier is its top over the starting state. That top wasn't tested for a second unstable direction, so a lower way may lie beside it. The polarisation is half the charge that a reversal moves along c, by Berry phases. Those phases, and the images' and the reversed state's energies, are at (¼, ¼, ¼). The steepest slope is the field along c at which the band's own path would run downhill throughout. Nothing is relaxed in a field, so it only estimates the intrinsic coercive field. Real films switch by nuclei and moving walls, at lower fields. The free path holds no atoms, and its barrier depends on the cell's size. It was searched with PET-MAD, on which its way between the saddles rests. The other methods have only the saddle that is highest in the main one.", "known_errors": ["The checks against measurements give mean differences, for r²SCAN+rVV10 unless another method is named. Our marks were set beforehand. A value's is in brackets, and changes between compositions or stresses have to be within 50% of their size, with 80% going the right way.", "The polarisation by the tetragonal route, against spontaneous ones inferred from Y-doped HfO2 films: 12% off on 3 values (mark 20%). This met our marks.", "That polarisation, against √3 times the remanent one of (111) HfO2 films with Ce, Y or Zr: 2.1 times as large on 5 values (mark 20%); the changes are 46% off; 2 of 2 go the right way. This missed our marks. A remanent value counts only the part of a film that is polar and switches.", "The steepest slope of a uniform reversal's energy against its polarisation, on the route where it's least, against the coercive fields along c of (111) HfO2 films with Ce, Y or Zr: 7.7 times as large on 5 values (mark 50%). This missed our marks. Films switch by nuclei and moving walls.", "Barriers have no measured values. Other dopants weren't checked, nor the effects of vacancies or strain.", "VASP's r²SCAN+rVV10 differs by 4% on 22 barriers (of 74 meV per formula unit on average).", "In undoped crystals, on 24 barriers (of 106 meV per formula unit on average), the differences from the RPA are 5% for r²SCAN+rVV10, 7% for r²SCAN, 5% for PBEsol, 9% for LDA and 12% for HSE06.", "The free path is searched twice, the second time harder, and the lower sound one is kept. ", "Our DFT code warns that the Berry phases' mesh is coarse, but 2×2×4 k-points changed 15 polarisations by 0.3% at most.", "Another quasi-random arrangement of the dopants changed 48 uniform barriers by 11% on average, and 37 meV per formula unit at most."], "doubts": ["Some of these results are doubtful; see the notes after them."], "starting_state": {"r²SCAN+rVV10": {"a_b_c_A": [5.29, 4.999, 5.049], "volume_per_cation_site_A3": 33.38, "by_element": {"Ge": {"coordination": 5.5, "bond_A": 1.909, "bader_charge_e": 2.53}, "Hf": {"coordination": 6.4, "bond_A": 2.115, "bader_charge_e": 2.73}, "Zr": {"coordination": 6.4, "bond_A": 2.133, "bader_charge_e": 2.69}, "O": {"coordination": 3.1, "bond_A": 2.096, "bader_charge_e": -1.35}}, "mean_anion_shifts_from_fluorite_A": {"tetragonal_along_a": 0.395, "polar_along_c": 0.212, "antipolar_along_c": 0.259}}, "gap_eV": {"r²SCAN+rVV10": 4.48, "HSE06": 5.63}}, "uniform_reversal": {"by the tetragonal structure": {"motion": "The threefold oxygens go back through their fluorite sites, and the same layers end polar.", "barrier_meV_per_formula_unit": {"r²SCAN+rVV10": 22.8, "r²SCAN": 21.0, "PBEsol": 23.8, "LDA": 28.6, "HSE06": 18.1}, "polarisation_uC_per_cm2": {"r²SCAN+rVV10": 39.8, "r²SCAN": 36.8, "PBEsol": 41.7, "LDA": 44.9}, "steepest_slope_as_a_field_there_and_back_MV_per_cm": {"r²SCAN+rVV10": [10.5, 7.3], "r²SCAN": [9.6, 6.7], "PBEsol": [9.4, 6.5], "LDA": [12.2, 10.9]}, "reversed_state's_energy_meV_per_formula_unit": {"r²SCAN+rVV10": 18.4, "r²SCAN": 17.7, "PBEsol": 16.3, "LDA": 17.8}, "r²SCAN+rVV10": {"tetragonal_minimum": "yes", "note": "A structure on the way lies below both polar states, so they're only metastable against it.", "anions'_mean_travel_against_the_cations_A": 0.431, "effective_charge_of_an_anion_over_that_travel_e": -1.93, "images": {"charge_switched_uC_per_cm2": [0.0, 5.7, 13.2, 18.1, 24.7, 32.6, 40.3, 48.0, 55.4, 62.4, 69.5, 74.5, 79.7], "energy_meV_per_formula_unit": [0.0, 4.7, 10.6, 8.2, -0.4, -12.0, -17.5, -11.1, 3.6, 17.4, 23.2, 21.0, 18.4], "largest_force_left_eV_per_A": 0.03}}, "top": {"r²SCAN+rVV10": {"a_b_c_A": [5.284, 5.033, 5.042], "volume_per_cation_site_A3": 33.53, "by_element": {"Ge": {"coordination": 4.2, "bond_A": 1.836, "bader_charge_e": 2.5}, "Hf": {"coordination": 6.3, "bond_A": 2.116, "bader_charge_e": 2.73}, "Zr": {"coordination": 6.1, "bond_A": 2.119, "bader_charge_e": 2.69}, "O": {"coordination": 2.9, "bond_A": 2.077, "bader_charge_e": -1.35}}, "mean_anion_shifts_from_fluorite_A": {"tetragonal_along_a": 0.376, "polar_along_c": -0.16, "antipolar_along_c": -0.166}}, "gap_eV": {"r²SCAN+rVV10": 4.59, "HSE06": 5.75}}}, "with the layers changing roles": {"motion": "The spacer layers turn polar as the polar ones turn into spacers. Halfway is the Pbcn structure, or the tetragonal one where the antipolar shift vanishes.", "barrier_meV_per_formula_unit": {"r²SCAN+rVV10": 37.8, "r²SCAN": 18.0, "PBEsol": 41.4, "HSE06": 8.7}, "HSE06_along_the_band": {"about": "The r²SCAN+rVV10 top is image 6, where the start is 0. HSE06 was run on each inner image whose r²SCAN+rVV10 energy over the start is positive and exceeds 80% of HSE06's at that top, and its highest counts as its top. Its own path wasn't relaxed.", "energy_by_image_meV_per_formula_unit": {"1": 0.1, "2": 5.9, "3": 8.0, "4": 5.2, "5": 1.4, "6": -2.4, "7": 0.7, "8": 4.9, "9": 8.7, "10": 6.5, "11": -0.7}}, "another_way": "In r²SCAN+rVV10 this band keeps an antipolar shift halfway, as the Pbcn structure does. A second band to the same state, begun by the tetragonal structure, has a barrier of 16.8 meV per formula unit. So this route's other values aren't for the lowest way to that state. It's also under the other routes' barriers to reversal.", "polarisation_uC_per_cm2": {"r²SCAN+rVV10": 38.9, "r²SCAN": 35.7, "PBEsol": 40.8, "LDA": 43.9}, "steepest_slope_as_a_field_there_and_back_MV_per_cm": {"r²SCAN+rVV10": [8.1, 8.8], "r²SCAN": [4.9, 6.0], "PBEsol": [8.6, 9.2]}, "reversed_state's_energy_meV_per_formula_unit": {"r²SCAN+rVV10": -0.7, "r²SCAN": -1.0, "PBEsol": -1.0, "LDA": -0.6}, "no_field": "In LDA the band takes another way, or is too irregular for one.", "antipolar_shift_near_halfway_A": {"r²SCAN+rVV10": 0.33, "r²SCAN": 0.35, "PBEsol": 0.33, "LDA": 0.05}, "r²SCAN+rVV10": {"anions'_mean_travel_against_the_cations_A": 0.42, "effective_charge_of_an_anion_over_that_travel_e": -1.93, "images": {"charge_switched_uC_per_cm2": [0.0, 9.1, 18.0, 25.5, 31.4, 37.2, 39.0, 41.2, 46.2, 52.5, 60.3, 69.0, 77.8], "energy_meV_per_formula_unit": [0.0, 7.4, 21.9, 32.6, 36.9, 37.8, 38.0, 37.9, 37.7, 34.0, 23.1, 7.5, -0.7], "largest_force_left_eV_per_A": 0.03}}, "top": {"r²SCAN+rVV10": {"a_b_c_A": [5.557, 4.935, 5.13], "volume_per_cation_site_A3": 35.18, "by_element": {"Ge": {"coordination": 5.8, "bond_A": 1.908, "bader_charge_e": 2.57}, "Hf": {"coordination": 5.8, "bond_A": 2.079, "bader_charge_e": 2.73}, "Zr": {"coordination": 5.7, "bond_A": 2.095, "bader_charge_e": 2.7}, "O": {"coordination": 2.8, "bond_A": 2.062, "bader_charge_e": -1.35}}, "mean_anion_shifts_from_fluorite_A": {"tetragonal_along_a": 0.523, "polar_along_c": 0.002, "antipolar_along_c": 0.334}}, "gap_eV": {"r²SCAN+rVV10": 4.65, "HSE06": 5.8}}}, "across the cation planes": {"motion": "The threefold oxygens go on through a plane of cations, by the Pbcm structure. That moves charge the opposite way to the other two routes.", "barrier_meV_per_formula_unit": {"r²SCAN+rVV10": 175.3, "r²SCAN": 193.9, "PBEsol": 170.1, "LDA": 161.5, "HSE06": 214.2}, "polarisation_uC_per_cm2": {"r²SCAN+rVV10": 82.5, "r²SCAN": 84.6, "PBEsol": 81.0, "LDA": 80.2}, "steepest_slope_as_a_field_there_and_back_MV_per_cm": {"r²SCAN+rVV10": [19.3, 19.4], "r²SCAN": [20.3, 20.5], "PBEsol": [18.7, 19.0], "LDA": [18.9, 19.2]}, "reversed_state's_energy_meV_per_formula_unit": {"r²SCAN+rVV10": -0.9, "r²SCAN": -1.4, "PBEsol": -1.1, "LDA": -0.4}, "r²SCAN+rVV10": {"anions'_mean_travel_against_the_cations_A": 0.844, "effective_charge_of_an_anion_over_that_travel_e": -2.04, "images": {"charge_switched_uC_per_cm2": [0.0, 9.6, 22.2, 39.7, 58.5, 80.0, 104.6, 125.7, 143.1, 155.6, 164.9], "energy_meV_per_formula_unit": [0.0, 10.1, 52.0, 110.1, 154.8, 175.4, 154.5, 109.3, 49.7, 8.7, -0.9], "largest_force_left_eV_per_A": 0.04}}, "top": {"r²SCAN+rVV10": {"a_b_c_A": [5.234, 4.945, 4.982], "volume_per_cation_site_A3": 32.23, "by_element": {"Ge": {"coordination": 5.2, "bond_A": 1.921, "bader_charge_e": 2.48}, "Hf": {"coordination": 6.4, "bond_A": 2.12, "bader_charge_e": 2.72}, "Zr": {"coordination": 6.3, "bond_A": 2.13, "bader_charge_e": 2.67}, "O": {"coordination": 3.0, "bond_A": 2.088, "bader_charge_e": -1.34}}, "mean_anion_shifts_from_fluorite_A": {"tetragonal_along_a": 0.362, "polar_along_c": 0.613, "antipolar_along_c": 0.619}}, "gap_eV": {"r²SCAN+rVV10": 3.94, "HSE06": 5.07}}}}, "easiest_uniform_route": {"r²SCAN+rVV10": "with the layers changing roles", "r²SCAN": "with the layers changing roles", "note": "r²SCAN+rVV10 counts the second band with the layers changing roles. The other methods have only the first bands."}, "lowest_free_path_found": {"search": "PET-MAD relaxed 14 paths, towards 3 reversed states. The one that was kept, by its r²SCAN+rVV10 top, began as the route with the layers changing roles, taken as a moving front. It has 2 high summits in PET-MAD, of which r²SCAN+rVV10 refined 2. No path began from the second, lower band with the layers changing roles, which might have led to a lower one.", "barrier_meV_per_formula_unit": null}, "changes": {"from": "Hf0.5Zr0.5O2, stress-free", "the barrier to uniform reversal by the tetragonal structure, in meV per formula unit": {"r²SCAN+rVV10": -39.4, "r²SCAN": -40.1, "PBEsol": -35.4, "LDA": -28.3, "HSE06": -41.3, "methods_agree_on_the_sign": "yes"}, "the barrier to uniform reversal with the layers changing roles, in meV per formula unit": {"r²SCAN+rVV10": -60.5, "r²SCAN": -52.1, "PBEsol": -55.9, "HSE06": -45.6, "methods_agree_on_the_sign": "yes among these, but there is no value in LDA"}, "the barrier to uniform reversal across the cation planes, in meV per formula unit": {"r²SCAN+rVV10": 27.1, "r²SCAN": 32.1, "PBEsol": 17.7, "LDA": 13.2, "HSE06": 32.7, "methods_agree_on_the_sign": "yes"}, "the polarisation that reverses by the tetragonal structure, in μC/cm²": {"r²SCAN+rVV10": -14.0, "r²SCAN": -15.2, "PBEsol": -12.8, "LDA": -11.8, "methods_agree_on_the_sign": "yes"}, "the polarisation that reverses across the cation planes, in μC/cm²": {"r²SCAN+rVV10": 15.2, "r²SCAN": 16.1, "PBEsol": 14.0, "LDA": 13.5, "methods_agree_on_the_sign": "yes"}}, "r²SCAN+rVV10_structure_at_the_top_by_the_tetragonal_structure": {"cell_A": [[10.568, 0.0, 0.0], [0.0, 10.067, 0.0], [0.0, 0.0, 10.084]], "fractional_positions": {"Ge": "0.9882 0.9923 0.0198; 0.2532 0.5041 0.2719; 0.4787 0.4909 0.5195", "Hf": "0.9879 0.0116 0.5274; 0.0114 0.2382 0.7843; 0.9895 0.5027 0.5227; 0.0019 0.7515 0.2734; 0.2357 0.2473 0.5260; 0.2329 0.7456 0.5136; 0.5150 0.2456 0.2796; 0.5050 0.2528 0.7713; 0.4870 0.5123 0.0281; 0.5094 0.7349 0.2842; 0.7558 0.0127 0.7783; 0.7295 0.2488 0.0172; 0.7402 0.2453 0.5233; 0.7336 0.7422 0.0294", "Zr": "0.0102 0.2418 0.2642; 0.9864 0.5036 0.0241; 0.0148 0.7478 0.7771; 0.2649 0.0084 0.2733; 0.2618 0.0010 0.7774; 0.2474 0.2503 0.0304; 0.2587 0.5003 0.7737; 0.2426 0.7435 0.0270; 0.4929 0.0020 0.0238; 0.4848 0.0053 0.5272; 0.5118 0.7418 0.7682; 0.7590 0.9967 0.2727; 0.7618 0.4989 0.2767; 0.7642 0.5099 0.7716; 0.7455 0.7506 0.5303", "O": "0.1611 0.1344 0.1647; 0.1043 0.1269 0.4057; 0.1404 0.1157 0.6564; 0.0964 0.1003 0.9199; 0.0789 0.3537 0.1083; 0.1734 0.3800 0.3676; 0.0793 0.3546 0.6198; 0.1701 0.3434 0.8638; 0.1489 0.6127 0.1695; 0.0841 0.6392 0.4151; 0.1519 0.6195 0.6537; 0.1085 0.6115 0.9074; 0.0748 0.8626 0.1050; 0.1639 0.8618 0.3582; 0.0795 0.8579 0.6133; 0.1762 0.8444 0.8600; 0.4040 0.1426 0.1477; 0.3564 0.1396 0.3998; 0.3888 0.1379 0.6488; 0.3529 0.1367 0.8984; 0.3243 0.4147 0.1352; 0.4268 0.3935 0.3801; 0.3328 0.3911 0.6205; 0.4130 0.3919 0.8812; 0.3998 0.6583 0.1337; 0.3315 0.6255 0.3748; 0.4097 0.6226 0.6260; 0.3563 0.6378 0.8879; 0.3237 0.9090 0.1058; 0.4147 0.8859 0.3714; 0.3294 0.8893 0.6176; 0.4246 0.8975 0.8625; 0.6524 0.1166 0.1482; 0.6055 0.1068 0.3999; 0.6404 0.1279 0.6527; 0.6000 0.1216 0.8971; 0.5742 0.3561 0.1147; 0.6766 0.3420 0.3583; 0.5742 0.3729 0.6106; 0.6652 0.3592 0.8598; 0.6401 0.6114 0.1576; 0.5872 0.5984 0.4189; 0.6587 0.6371 0.6648; 0.6049 0.6164 0.9046; 0.5799 0.8564 0.1290; 0.6665 0.8438 0.3680; 0.5850 0.8674 0.6235; 0.6700 0.8636 0.8789; 0.9151 0.1083 0.1368; 0.8544 0.1388 0.3910; 0.8917 0.1465 0.6446; 0.8485 0.1519 0.8902; 0.8311 0.3844 0.1163; 0.9265 0.3991 0.3599; 0.8230 0.4061 0.6033; 0.9234 0.4032 0.8572; 0.8923 0.6301 0.1495; 0.8452 0.6364 0.3964; 0.9029 0.6388 0.6474; 0.8567 0.6462 0.8986; 0.8331 0.8806 0.1247; 0.9144 0.8954 0.3767; 0.8324 0.9038 0.6259; 0.9247 0.9111 0.8740"}}, "notes_on_the_results": {"doubts": ["In LDA the band with the layers changing roles settled on another way than in r²SCAN+rVV10, so its top (18.3 meV per formula unit) isn't counted as this route's barrier.", "In r²SCAN+rVV10 the band with the layers changing roles turns sharply at its highest image, which thus wasn't climbing when the band ended. So that barrier is only that image's height, and may be no saddle's.", "The structure found as the free path's top lies no higher than an end of its path in r²SCAN+rVV10 (-14.7 meV per formula unit) and HSE06 (-15.7 meV per formula unit), so no barrier is given.", "r²SCAN+rVV10 found no saddle near the free path's top, which was only relaxed across PET-MAD's path, and wasn't relaxed in other functionals.", "The free path's top lies at 0.49 eV a cell in PET-MAD and -0.46 in r²SCAN+rVV10, where an atom has moved 0.76 Å from the path. So the search is a poor guide here, and it wasn't tested that this saddle still joins the two states."]}, "run_times": ["tighter r²SCAN+rVV10 relaxations of the phases in our DFT code, 12 runs (96 atoms): 56 to 186 s each on 8 vCPUs (AMD EPYC, Intel Xeon).", "one route's r²SCAN+rVV10 relaxations and elastic bands in our DFT code, with starts and steps from PET-MAD, 3 runs (96 atoms): 1,009 to 1,356 s each on 4 vCPUs (AMD EPYC).", "a search for paths with PET-MAD, and its r²SCAN+rVV10 saddles in our DFT code (96 atoms): 1,058 s on 8 vCPUs (AMD EPYC).", "a search for paths with PET-MAD, and its r²SCAN+rVV10 saddles in our DFT code (96 atoms): 993 s on 16 vCPUs (AMD EPYC).", "r²SCAN+rVV10 single points in our DFT code, with a search for lower electronic states and Bader charges (96 atoms): 1,131 s on 8 vCPUs (AMD EPYC).", "the phases, bands and saddle relaxed again in r²SCAN, in our DFT code, with steps from PET-MAD (96 atoms): 2,182 s on 4 vCPUs (AMD EPYC).", "tighter r²SCAN relaxations of the phases in our DFT code (96 atoms): 234 s on 8 vCPUs (AMD EPYC).", "r²SCAN single points in our DFT code, with a search for lower electronic states (96 atoms): 421 s on 8 vCPUs (AMD EPYC).", "the phases, bands and saddle relaxed again in PBEsol, in our DFT code, with steps from PET-MAD (96 atoms): 1,590 s on 4 vCPUs (AMD EPYC).", "tighter PBEsol relaxations of the phases in our DFT code (96 atoms): 1,326 s on 8 vCPUs (Intel Xeon).", "PBEsol single points in our DFT code, with a search for lower electronic states (96 atoms): 135 s on 8 vCPUs (AMD EPYC).", "the phases, bands and saddle relaxed again in LDA, in our DFT code, with steps from PET-MAD (96 atoms): 2,284 s on 4 vCPUs (AMD EPYC).", "tighter LDA relaxations of the phases in our DFT code (96 atoms): 436 s on 8 vCPUs (Intel Xeon).", "LDA single points in our DFT code, with a search for lower electronic states (96 atoms): 105 s on 8 vCPUs (AMD EPYC).", "HSE06 single points in our DFT code, with a search for lower electronic states (96 atoms): 65 s on one H200.", "r²SCAN+rVV10 single points in our DFT code, with a search for lower electronic states and Berry phases (96 atoms): 1,445 s on 8 vCPUs (AMD EPYC).", "r²SCAN single points in our DFT code, with a search for lower electronic states and Berry phases (96 atoms): 1,337 s on 8 vCPUs (AMD EPYC).", "PBEsol single points in our DFT code, with a search for lower electronic states and Berry phases (96 atoms): 365 s on 8 vCPUs (AMD EPYC).", "LDA single points in our DFT code, with a search for lower electronic states and Berry phases (96 atoms): 357 s on 8 vCPUs (AMD EPYC).", "r²SCAN+rVV10 single points in our DFT code, with a search for lower electronic states, 2 runs (96 atoms): 146 to 159 s each on 8 vCPUs (AMD EPYC).", "one route's r²SCAN+rVV10 relaxations and elastic bands in our DFT code, with starts and steps from PET-MAD (96 atoms): 1,123 s on 8 vCPUs (Intel Xeon).", "r²SCAN+rVV10 single points in our DFT code, with a search for lower electronic states (96 atoms): 172 s on 16 vCPUs (Intel Xeon).", "HSE06 single points in our DFT code, with a search for lower electronic states, 2 runs (96 atoms): 14 to 109 s each on one H100."]}